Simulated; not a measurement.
{"material": "amorphous SiO₂/largely crystalline HfO₂ with an oxide layer of La", "family": "dipole layers between amorphous silica and largely crystalline hafnia", "design": {"dopant": "La", "codopant": null, "share": 50}, "added_cations_1e14_per_cm2": {"La": 7.26}, "method": "Learned potentials made this structure. NEP89 quenched the two films, and PET-MAD relaxed them, and then, with every mass set to 25 u, melted the middle of the stack at 5000 K, held it at 3200 K for 4.5 ps, cooled it to 1400 K in 9 ps and then to 100 K, and relaxed it. r²SCAN at 500 eV (PAW, Γ point, dipole correction) then relaxed it for up to 12 steps, towards 0.12 eV/Å. Atoms tagged 0 stayed where the potentials put them, and those tagged 2 moved as one body. The undoped stacks' and crystalline oxides' values were calculated beforehand in the DFT code, with the same PAW files. A threshold shift is the vacuum step of a blank, which is the same stack with a layer of HfO₂, less this stack's.", "check_against_measurements": "This method missed its check: for six elements, differences between mean shifts were 0.32 V off, where 0.25 was allowed and predicting no change gives 0.44. That supports a large change's direction, and not its size. The other quantities are unchecked.", "limits": "There is no silicon channel, gate metal or fixed charge, and the layer was put at the interface by hand. The potentials have no explicit long-range electrostatics. PET-MAD's energies favour large dipoles more than r²SCAN's do, so it probably exaggerates differences between layers. The slab's free faces can set its gap. The melt's height is fixed by an assumed volume for each oxide, which the added thickness mostly repeats.", "note": "This is one small glass. Its step scatters from glass to glass by 0.6 to 1.2 V, depending on the layer, so only the mean of many is a prediction. A state's shares are as the DFT code divides it among the atoms, and another division would give other shares.", "zero_of_the_shifts": "The blank only adds HfO₂ to HfO₂, which should shift nothing, yet its vacuum step lies 0.26 ± 0.05 V from that of the stack with no layer, for an unknown cause. So the zero of these shifts is unsure by about that much, and those from the blank were mostly more negative than the measured ones.", "threshold_shift_of_all_cells_V": {"mean": -0.573, "standard_error": 0.06, "cells": 127, "mean_from_the_stack_with_no_layer": -0.309}, "r2SCAN": {"vacuum_step_hafnia_less_silica_eV": -1.373, "slab_gap_eV": 3.79, "highest_filled_state_shares": {"O": 0.93, "Si": 0.0, "Hf": 0.05, "La": 0.02}, "lowest_empty_state_shares": {"O": 0.38, "Si": 0.0, "Hf": 0.61, "La": 0.01}, "threshold_shift_V": 0.283, "largest_force_left_eV_per_angstrom": 0.095, "dopants": {"La": {"effective_coordination_number": 5.88, "oxygen_bond_angstrom": 2.456, "share_of_its_oxygens_on_Si": 0.39, "share_of_its_oxygens_on_Hf": 0.74}}, "Si_O_Si_bridges": 40, "oxygens_on_one_Si": 16, "O_O_bonds": 0}, "structure_from_the_learned_potentials": {"cell_angstrom": [10.5, 10.5, 30.0], "elements": "O O O Si O O Si Si O O O O O O Si O O Si Si O O O Si O O Si Si Si Si O O O Si Si O O O O O O O O O Si O Si O O O O O O Si Si Si O Si O Si O Si O O Si O Si Si O O O O O O O Hf Hf O O O Hf O O O Hf O Hf Hf O O O O Hf O Hf O O Hf O Hf O Hf O O Hf O Hf O O O O O O Hf O O O O Hf Hf Hf O O O O O Hf O Hf O O O Hf Hf Hf O O Hf O Hf O O O O O La La O O La O O La O O La O O O O La La O La O", "tags": "01010100010011000111100111110000001010000111001100110011100000001111001121211112211112222111111121111222212212222111221122211112121121122122112111111111111111111111", "positions_angstrom": [[1.491, 1.993, 9.078], [2.396, 4.034, 10.552], [9.067, 2.102, 5.572], [9.749, 6.964, 16.365], [9.126, 8.83, 7.729], [1.236, 5.556, 12.057], [10.117, 4.784, 8.453], [3.852, 3.66, 6.741], [1.049, 8.034, 7.796], [4.223, 8.573, 10.662], [8.272, 7.332, 5.729], [5.706, 0.946, 8.299], [6.702, 1.995, 10.228], [0.537, 10.077, 9.263], [5.2, 6.271, 7.355], [8.322, 10.027, 5.534], [3.523, 3.583, 8.301], [0.716, 0.932, 10.118], [2.536, 5.599, 11.05], [9.7, 4.022, 12.574], [0.632, 2.37, 18.593], [2.605, 4.09, 5.828], [10.39, 8.672, 8.732], [10.044, 7.843, 10.04], [10.489, 7.101, 14.927], [5.342, 2.026, 11.185], [8.545, 0.22, 11.383], [10.157, 5.254, 11.655], [1.323, 4.971, 6.203], [8.034, 4.657, 5.925], [4.728, 7.453, 6.349], [4.507, 6.543, 8.803], [7.152, 0.854, 9.05], [3.943, 8.838, 6.645], [2.386, 6.846, 10.031], [4.949, 4.838, 6.651], [10.077, 4.837, 10.065], [9.481, 3.463, 7.749], [6.614, 1.457, 5.853], [8.233, 0.871, 7.831], [0.058, 4.29, 5.463], [7.676, 10.214, 10.078], [3.927, 5.722, 11.86], [3.662, 7.764, 9.432], [1.112, 4.947, 7.831], [1.286, 8.006, 6.184], [1.636, 0.954, 11.447], [3.968, 1.972, 10.288], [4.82, 10.1, 6.218], [6.773, 6.34, 7.616], [9.393, 6.626, 12.074], [0.896, 8.548, 12.36], [9.26, 3.594, 6.132], [5.319, 1.043, 6.708], [2.834, 2.847, 9.529], [9.04, 9.311, 12.056], [4.572, 4.615, 12.904], [9.29, 6.03, 7.814], [9.034, 8.709, 6.105], [0.013, 8.662, 5.455], [8.076, 6.075, 6.732], [2.578, 8.879, 5.795], [1.52, 6.485, 5.706], [8.101, 0.973, 6.208], [7.828, 0.94, 12.629], [10.048, 8.08, 11.647], [4.195, 8.736, 14.835], [5.183, 8.95, 13.568], [3.565, 8.89, 8.224], [4.25, 2.17, 6.312], [0.152, 5.866, 17.126], [5.156, 0.854, 12.291], [6.965, 5.322, 23.838], [4.246, 7.385, 15.74], [4.253, 5.559, 23.938], [0.883, 1.919, 16.46], [8.624, 5.75, 19.194], [2.135, 3.547, 20.457], [6.393, 3.418, 17.78], [4.37, 1.656, 23.978], [8.277, 0.207, 23.98], [9.48, 1.375, 16.318], [6.616, 3.831, 20.495], [4.961, 9.176, 20.145], [3.491, 9.57, 21.774], [7.034, 7.249, 23.152], [1.471, 3.515, 22.369], [5.331, 7.272, 24.371], [0.051, 3.439, 23.957], [2.903, 1.779, 17.341], [3.683, 0.113, 19.255], [7.688, 2.164, 16.688], [2.457, 8.459, 17.893], [0.633, 9.206, 18.591], [8.451, 1.284, 21.567], [4.646, 10.13, 15.641], [9.627, 9.029, 23.773], [4.322, 7.328, 19.85], [7.453, 5.165, 17.659], [5.75, 6.025, 17.989], [9.745, 1.343, 19.897], [8.094, 8.007, 24.545], [8.38, 6.132, 22.007], [9.243, 5.059, 23.532], [5.76, 1.906, 22.545], [2.558, 1.839, 19.326], [2.784, 2.065, 22.896], [4.963, 5.346, 22.123], [8.408, 2.367, 18.891], [2.399, 4.971, 23.375], [3.048, 10.448, 24.137], [8.552, 8.962, 22.063], [6.455, 3.827, 22.39], [2.103, 6.262, 20.873], [1.245, 0.19, 20.138], [9.93, 8.48, 17.02], [10.326, 6.719, 24.018], [4.242, 8.886, 23.607], [3.427, 10.253, 17.283], [6.461, 0.146, 13.975], [4.7, 3.606, 24.452], [5.561, 10.466, 24.098], [8.088, 3.246, 23.436], [6.22, 0.298, 20.502], [10.486, 7.701, 19.784], [8.607, 7.399, 20.377], [8.142, 6.761, 16.493], [9.454, 1.751, 23.315], [1.099, 3.629, 15.41], [0.275, 0.301, 23.925], [6.578, 0.818, 17.726], [6.33, 2.072, 19.384], [6.897, 0.066, 22.472], [4.125, 7.178, 17.795], [8.141, 4.061, 16.002], [2.946, 7.299, 23.833], [1.756, 0.169, 22.404], [5.066, 9.015, 17.988], [1.363, 6.776, 22.626], [5.868, 8.72, 22.204], [0.391, 1.813, 21.791], [0.061, 5.005, 21.928], [0.905, 8.745, 22.741], [7.046, 8.263, 19.659], [0.073, 9.522, 14.677], [3.146, 9.715, 12.162], [6.688, 1.927, 14.913], [5.401, 3.455, 12.003], [2.001, 5.679, 15.517], [7.814, 9.736, 15.051], [1.308, 10.4, 16.974], [4.21, 4.957, 19.948], [9.71, 1.211, 10.748], [2.639, 8.896, 14.409], [7.429, 9.18, 17.379], [5.763, 5.16, 13.813], [9.346, 10.164, 18.985], [2.846, 5.572, 17.86], [3.279, 4.056, 13.709], [7.553, 3.832, 13.758], [1.353, 2.825, 13.126], [1.136, 1.082, 14.533], [0.694, 5.306, 19.32], [4.394, 2.622, 19.621]]}, "structure_after_r2SCAN": {"cell_angstrom": [10.5, 10.5, 30.0], "elements": "O O O Si O O Si Si O O O O O O Si O O Si Si O O O Si O O Si Si Si Si O O O Si Si O O O O O O O O O Si O Si O O O O O O Si Si Si O Si O Si O Si O O Si O Si Si O O O O O O O Hf Hf O O O Hf O O O Hf O Hf Hf O O O O Hf O Hf O O Hf O Hf O Hf O O Hf O Hf O O O O O O Hf O O O O Hf Hf Hf O O O O O Hf O Hf O O O Hf Hf Hf O O Hf O Hf O O O O O La La O O La O O La O O La O O O O La La O La O", "tags": "01010100010011000111100111110000001010000111001100110011100000001111001121211112211112222111111121111222212212222111221122211112121121122122112111111111111111111111", "positions_angstrom": [[1.491, 1.993, 9.078], [2.427, 4.008, 10.559], [9.067, 2.102, 5.572], [10.038, 6.798, 16.279], [9.126, 8.83, 7.729], [1.28, 5.542, 12.046], [10.117, 4.784, 8.453], [3.852, 3.66, 6.741], [1.049, 8.034, 7.796], [4.203, 8.567, 10.656], [8.272, 7.332, 5.729], [5.706, 0.946, 8.299], [6.722, 2.012, 10.196], [0.545, 10.072, 9.246], [5.2, 6.271, 7.355], [8.322, 10.027, 5.534], [3.523, 3.583, 8.301], [0.713, 0.93, 10.095], [2.566, 5.583, 11.029], [9.756, 3.998, 12.564], [0.948, 2.222, 18.518], [2.605, 4.09, 5.828], [10.39, 8.672, 8.732], [10.078, 7.824, 10.03], [10.797, 6.95, 14.856], [5.365, 2.011, 11.15], [8.576, 0.212, 11.341], [10.2, 5.248, 11.658], [1.323, 4.971, 6.203], [8.034, 4.657, 5.925], [4.728, 7.453, 6.349], [4.507, 6.543, 8.803], [7.152, 0.854, 9.05], [3.943, 8.838, 6.645], [2.383, 6.818, 10.001], [4.949, 4.838, 6.651], [10.091, 4.833, 10.066], [9.481, 3.463, 7.749], [6.614, 1.457, 5.853], [8.233, 0.871, 7.831], [0.058, 4.29, 5.463], [7.658, 10.204, 10.069], [3.977, 5.726, 11.804], [3.65, 7.758, 9.427], [1.112, 4.947, 7.831], [1.286, 8.006, 6.184], [1.617, 0.941, 11.431], [3.975, 1.928, 10.273], [4.82, 10.1, 6.218], [6.773, 6.34, 7.616], [9.446, 6.623, 12.08], [0.946, 8.551, 12.333], [9.26, 3.594, 6.132], [5.319, 1.043, 6.708], [2.844, 2.826, 9.525], [9.082, 9.309, 12.001], [4.652, 4.623, 12.825], [9.29, 6.03, 7.814], [9.034, 8.709, 6.105], [0.013, 8.662, 5.455], [8.076, 6.075, 6.732], [2.578, 8.879, 5.795], [1.52, 6.485, 5.706], [8.101, 0.973, 6.208], [7.895, 0.955, 12.586], [10.091, 8.075, 11.635], [4.418, 8.58, 14.688], [5.377, 8.84, 13.416], [3.565, 8.89, 8.224], [4.25, 2.17, 6.312], [0.418, 5.696, 17.053], [5.223, 0.854, 12.272], [7.317, 5.127, 23.743], [4.479, 7.254, 15.624], [4.605, 5.364, 23.843], [1.173, 1.753, 16.394], [8.936, 5.566, 19.105], [2.49, 3.377, 20.367], [6.727, 3.243, 17.701], [4.721, 1.461, 23.882], [8.629, 0.012, 23.885], [9.774, 1.187, 16.207], [6.958, 3.63, 20.406], [5.291, 9.0, 20.04], [3.837, 9.385, 21.678], [7.386, 7.054, 23.056], [1.822, 3.32, 22.273], [5.683, 7.077, 24.276], [0.402, 3.244, 23.862], [3.201, 1.597, 17.249], [4.026, -0.056, 19.156], [7.961, 1.986, 16.564], [2.778, 8.299, 17.827], [0.954, 9.022, 18.513], [8.799, 1.094, 21.477], [4.883, 9.981, 15.503], [9.979, 8.834, 23.678], [4.664, 7.158, 19.729], [7.768, 4.986, 17.561], [6.058, 5.84, 17.862], [10.069, 1.162, 19.8], [8.445, 7.812, 24.449], [8.732, 5.937, 21.912], [9.595, 4.864, 23.436], [6.112, 1.711, 22.449], [2.896, 1.668, 19.234], [3.135, 1.87, 22.8], [5.315, 5.151, 22.028], [8.732, 2.163, 18.797], [2.75, 4.776, 23.28], [3.399, 10.253, 24.042], [8.904, 8.768, 21.967], [6.807, 3.632, 22.294], [2.457, 6.082, 20.778], [1.579, 0.0, 20.011], [10.226, 8.308, 16.943], [10.678, 6.524, 23.922], [4.594, 8.691, 23.512], [3.735, 10.083, 17.194], [6.6, 0.028, 13.934], [5.052, 3.411, 24.357], [5.913, 10.272, 24.002], [8.44, 3.051, 23.341], [6.556, 0.108, 20.415], [10.813, 7.502, 19.69], [8.933, 7.207, 20.273], [8.433, 6.598, 16.392], [9.806, 1.556, 23.219], [1.323, 3.477, 15.39], [0.627, 0.106, 23.83], [6.867, 0.649, 17.638], [6.655, 1.876, 19.293], [7.249, -0.129, 22.376], [4.452, 7.009, 17.684], [8.395, 3.882, 15.876], [3.298, 7.104, 23.738], [2.108, -0.026, 22.309], [5.386, 8.847, 17.866], [1.714, 6.582, 22.531], [6.219, 8.525, 22.109], [0.747, 1.62, 21.695], [0.41, 4.804, 21.828], [1.256, 8.55, 22.645], [7.378, 8.084, 19.557], [0.335, 9.412, 14.663], [3.229, 9.783, 12.16], [6.822, 1.799, 14.888], [5.426, 3.455, 11.916], [2.273, 5.551, 15.457], [7.984, 9.64, 14.978], [1.599, 10.221, 16.875], [4.556, 4.784, 19.846], [9.698, 1.222, 10.672], [2.852, 8.753, 14.307], [7.764, 9.02, 17.299], [5.862, 5.142, 13.718], [9.668, 9.982, 18.901], [3.151, 5.425, 17.76], [3.374, 4.056, 13.649], [7.593, 3.713, 13.674], [1.422, 2.796, 13.112], [1.452, 0.962, 14.442], [1.009, 5.106, 19.243], [4.726, 2.445, 19.498]]}, "run_times": ["melt and quench of 2 cells with the learned potential PET-MAD, 64 runs (164 atoms): 2,375 to 5,383 s each on 4 vCPUs (AMD EPYC, Intel Xeon).", "r²SCAN relaxation, 128 runs (164 atoms): 133 to 978 s each on 16 vCPUs (AMD EPYC, Intel Xeon).", "HSE06 single point, 4 runs (164 atoms): 462 to 799 s each on 16 vCPUs (AMD EPYC, Intel Xeon)."]}